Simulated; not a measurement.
{"formula": "LaPdCuGa2", "space_group": "P4/nmm", "property": "optical response and colour of a metal", "method": {"name": "r²SCAN", "program": "dft", "known_error": "In our tests on 21 metals, its reflectance near 633 nm missed the measured one by 4 percentage points in the median, but by 19 to 28 in copper, TiN and AuAl₂, and in an earlier test by 38 in VN."}, "notes": ["The spectrum is that of independent particles, without local fields or spin–orbit coupling. The free electrons' damping isn't calculated, but taken as 0.1 eV. The transitions between bands are smeared by 0.1 eV, and their lifetimes, which would smooth peaks and dips, are left out.", "A reflectance is a flat surface's at normal incidence, and the colour is that of its mirror reflection in daylight. They and ε are means over polarisations. The film is free-standing and has that mean ε, and the sunlight is AM1.5G. The sphere is far smaller than the wavelength, and a value for a range is a mean over photon energy.", "r²SCAN puts the filled d bands of Cu too high, so any transitions from them begin too low, in a true metal by some tenths of an eV. r²SCAN misplaces the f levels of La, so the transitions from or to them are unreliable.", "The lowest plasmon is taken as the first energy at which ε₁ rises through zero with an ε₂ under 2, or under 5 if that zero is sharp. The strongest peak of energy loss can lie far higher. Over 8 eV ε₁ often grazes zero, so the plasmon can be many eV wide, and another zero could have counted. Its energy hasn't been tested against measurement."], "structure": {"origin_choice": 2, "cell": {"a": 4.36, "c": 10.032}, "sites": [["La", "2c", 0.25, 0.25, 0.2442], ["Pd", "2c", 0.25, 0.25, 0.6314], ["Cu", "2a", 0.75, 0.25, 0], ["Ga", "2b", 0.75, 0.25, 0.5], ["Ga", "2c", 0.25, 0.25, 0.8819]], "relaxed_in": "r²SCAN", "starting_structure": "a calculated one, made by putting other elements into a structure from the Materials Project or the Crystallography Open Database and relaxing it with the learned potential PET-OMat"}, "values": {"unscreened_plasma_energy_of_free_electrons_eV": 4.85, "least_unscreened_plasma_energy_over_polarisations_eV": 3.58, "polarisation_of_plasmon_and_onset": "across c", "lowest_plasmon_eV": 12.89, "interband_onset_eV": null, "reflectance_percent": {"450 nm": 50, "550 nm": 59, "633 nm": 65, "650 nm": 66}, "permittivity_at_633_nm": {"ε1": -9.6, "ε2": 14}, "interband_ε2": {"0.5 eV": 71, "0.75 eV": 43, "1 eV": 31, "1.25 eV": 26, "1.5 eV": 21, "2 eV": 13, "3 eV": 6.4, "5 eV": 6.8}, "plasmonic_quality_−ε1/ε2_at_633_nm": 0.69, "colour_CIELAB": {"L*": 82, "a*": 3, "b*": 10, "C*": 10}, "sunlight_absorbed_by_an_opaque_piece_percent": 35, "daylight_through_a_10_nm_film_percent": 36, "width_of_hyperbolic_range_eV": 0.0, "absorption_of_a_small_sphere_in_water_um2_per_um3": {"400 to 700 nm": 28, "700 to 1350 nm": 4.9}, "mean_interband_ε2_from_800_to_2500_nm": 36}, "ground_state": {"method": "r²SCAN", "program": "dft", "energy_above_hull_meV_per_atom": 17, "magnetic_order": "none"}, "notes_on_the_results": {"notes": ["The free electrons' plasma energy is 4.85 eV (5.4 across c and 3.6 along c). The plasmon is given for light polarised across c, where the crystal conducts best. That polarisation's ε₁ first rises through zero at 3.22 eV, but with an ε₂ of 6.1 that is too damped to count as a plasmon. The lowest zero that is sharp, or has little loss, is the plasmon at 12.89 eV.", "Up to 8 eV, the mean ε₂ of the transitions between bands has a local peak of 9.3 at 4.3 eV. For light polarised across c, the ε₂ of the transitions between bands is already over 1 at 0.3 eV, the lowest energy that is looked at, so no onset is given. A clear window, in which it stays under 1 just above the plasmon, is looked for only where the plasmon lies under 5 eV.", "At 633 nm, depending on the polarisation, it reflects 64% across c and 68% along c, a contrast of 3 points by the unrounded values.", "Between 0.5 and 5 eV, a small sphere of it in water absorbs with its most prominent peak at 2.92 eV, where its cross-section for each volume is 46 μm² per μm³ and ε is −2.5 + 5.8i for the polarisation that absorbs most. By 5 eV that cross-section has risen further, to 74. The sphere's plasmon needs ε₁ near −3.5 and a small ε₂.", "From 2.94 eV to 3.25 eV, ε₁ is negative for one polarisation and positive for another. But to count as hyperbolic it has to be larger in size than ε₂ in both, and no such range is 0.05 eV wide. Within that stretch it comes nearest at 3.04 eV, where ε is −1.1 + 5.8i across c and 0.86 + 8.2i along c."]}, "run_times": {"this_property": ["r²SCAN single point with independent-particle optics (10 atoms, 294 k-points, 147-point k-mesh for the optics, 168 bands, k·p interpolation between the k-points): 1.9 min on 4 vCPUs (AMD EPYC)."]}}